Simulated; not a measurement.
{"what": "One Ar atom of 25 eV hits Ge(100)-(2×1), with one Cl on each dimer atom, along the normal, as an ion from a plasma would", "aimed_at": "a point 0.1 Å from the middle of the widest gap between the top atoms", "series": "Other records change one of the energy, the projectile, the angle, the aim and the surface.", "method": "Born–Oppenheimer dynamics on r²SCAN forces from plane-wave PAW DFT in VASP, at a cutoff of 400 eV, with the PAW files Ge_d, H_GW, Cl_h and Ar_GW, the Γ point, Gaussian smearing of 0.08 eV and no dipole correction. Our script moved the atoms by velocity Verlet, with a varying time step. The slab was relaxed in r²SCAN, to forces of 0.04 eV/Å, and starts at rest, with no thermal or zero-point motion. The Ar arrives as a neutral atom with 25 eV far from the surface, and stands for an ion that has been neutralised on its way in. The atoms at the slab's back are on weak springs, with friction and a mass of at least 16 daltons, so that they take up the shock as a deep solid would. Atoms over 6.4 Å to the side of the first contact have a weaker friction, which takes up what would have spread sideways, unless the projectile has touched them or they're off their sites. Spin-polarised states are tried as atoms come loose. They're also tried every 70 steps while a bond is broken. From 323 fs on, up to 32 more trials come every four steps while a recoil of B, C, N, O, S, Se, Mo or W that has been torn from its bonds has no moment, or has come back with a high spin (when a lower one is tried), and up to 20 of them every ten steps while a bond is broken and there's no spin. A torn recoil counts as loose. If a trial's state is lower, and the atom or group that gains the moment is loose, that gets the difference back as motion, having been pulled back by too high a state. Otherwise the difference is lost. Whatever comes clear of the slab is taken out of the cell, and its energy is corrected for the rest of its way by calculating it and the slab apart. The run ends 60 fs after the last atom had 1 eV or was on its way out, or at a limit of time or steps. It goes on for up to 510 fs after the hardest collision while a halogen, or a projectile heavier than He, is driven in and most of the energy is potential, since it may then rebound. This one was calm at 419 fs, but was continued since something seemed to be on its way out. If a bond has changed, an atom other than H is over 2 Å from its place, or the slab has gained or lost an atom, it's then relaxed with its back held, which is a sudden quench.", "surface": "The slab was cut from the bulk crystal, with 7 atomic layers and an H-capped back. The lowest 2 layers and their H are held. For this impact it was repeated sideways, to 2 times the area and thickened by 2.8 Å of its crystal. The cell is Ge₁₄₄Cl₁₆H₃₂, over 256 Å², and 14.1 Å thick. Here only 64 atoms count as its back, and the rest are free.", "known_errors": "This is one trajectory, and no yield or mean. The first collision changes smoothly with the aim and the energy, but what leaves and what damage stays can change wholly with a shift of a few tenths of an Å, as a real surface's vibrations would bring. The surface is undamaged, where one under a plasma is soon disordered. The electrons stay in their ground state, so an ion's neutralisation energy and any heating of the electrons are left out. Along the part of its path that lies no more than 1 Å outside the slab, Lindhard and Scharff's formula puts the projectile's loss to them at 2.5 eV (10% of its energy), which is only a rough guide for so slow an atom. The usual cells' sizes and frictions were tested with the learned potential NEP89 and a ZBL repulsion, on 780 impacts of Ar at 25 to 75 eV on 13 surfaces, against cells of about 800 to 1,500 atoms, which for the amorphous ones were wider but no deeper. The projectile's fate was the same in 97%, and the energy that it kept differed by a mean 0.4% of the impact's. Where either cell lost an atom off its top, both lost as many in about 70%. The counts of broken bonds differed by 28% of their mean. This sort of impact hasn't been checked against measurements.", "depths": "Depths count down from the host's top, which is the highest atom of its own elements in the slab at rest, outside any loose molecule, and are negative above that. Bonds are judged by distance.", "first_atoms_near_the_line_of_flight_in_r²SCAN": [{"atom": "Ge", "depth_Å": 2.56, "off_the_line_by_Å": 0.09, "bonded_to": "4 Ge", "its_shortest_bond_Å": 2.46}, {"atom": "Ge", "depth_Å": 4.01, "off_the_line_by_Å": 1.91, "bonded_to": "4 Ge", "its_shortest_bond_Å": 2.47}, {"atom": "Ge", "depth_Å": 6.92, "off_the_line_by_Å": 1.94, "bonded_to": "4 Ge", "its_shortest_bond_Å": 2.44}, {"atom": "Ge", "depth_Å": 8.34, "off_the_line_by_Å": 0.1, "bonded_to": "4 Ge", "its_shortest_bond_Å": 2.44}], "outcome_in_r²SCAN": "The Ar is reflected, and keeps 2.91 eV (11.6% of its energy). Nothing else leaves within 632 fs. The impact reaches the slab's back, so the slab wasn't relaxed.", "the_trajectory_in_r²SCAN": {"fs": 632, "steps": 242, "the_projectile's_greatest_depth_Å": 1.19, "its_closest_approaches_Å": {"Cl": 2.77, "Ge": 1.57}, "falls_to_a_lower_electronic_state": ["0.15 eV at 119 fs", "0.03 eV at 362 fs"], "what_came_clear": [{"what": "Ar", "through": "the top", "clear_after_fs": 233, "kinetic_energy_far_away_eV": 2.91, "degrees_from_the_normal": 2, "turned_by_degrees": 178, "cost_of_the_rest_of_its_way_when_taken_out_eV": 0.03}], "greatest_kinetic_energy_of_one_of_the_slab's_atoms_eV": {"Ge": {"in_the_trajectory": 12.48, "from_a_head-on_collision_of_two_free_atoms": 22.89}, "Cl": {"in_the_trajectory": 0.12, "from_a_head-on_collision_of_two_free_atoms": 24.91}}, "where_the_energy_is_at_the_end_eV": {"the_motion_of_all_that_left": 2.91, "the_motion_of_all_that_stayed": 5.79, "potential_energy": 8.65, "taken_up_by_friction": 7.49, "lost_in_changes_of_electronic_state": 0.28, "lost_by_the_total's_error": -0.11}, "some_steps": {"columns": ["fs", "the projectile's depth, Å", "its kinetic energy, eV", "its nearest atom, Å", "the slab's kinetic energy, eV", "the potential energy, eV"], "rows": [[1.2, -4.5, 25.03, "Cl 3.70", 0.0, -0.03], [7.1, -3.85, 24.96, "Cl 3.30", 0.0, 0.05], [13.0, -3.2, 24.64, "Cl 2.99", 0.0, 0.36], [19.0, -2.55, 24.12, "Cl 2.81", 0.02, 0.88], [25.0, -1.9, 23.91, "Cl 2.78", 0.07, 1.05], [31.1, -1.25, 24.16, "Cl 2.92", 0.14, 0.72], [37.1, -0.6, 23.87, "Ge 2.79", 0.17, 0.98], [43.3, 0.05, 21.35, "Ge 2.42", 0.21, 3.47], [57.1, 1.13, 2.47, "Ge 1.57", 4.71, 17.97], [69.7, 1.04, 1.37, "Ge 2.30", 14.88, 8.84], [121.6, -0.76, 2.86, "Cl 3.28", 9.51, 12.56], [175.6, -2.71, 2.73, "Cl 3.21", 5.28, 16.35], [229.6, -4.72, 2.94, "Cl 4.07", 3.32, 17.0], [271.6, null, null, null, 5.99, 13.76], [607.6, null, null, null, 5.29, 9.48]]}}, "the_hardest_collision": {"about": "The step with the greatest force on the projectile, before anything had left. Its potential energy counts from the slab at rest and the projectile far away, and is a single point in each method on r²SCAN's structures. ", "fs": 57.1, "depth_Å": 1.13, "nearest_atom": "Ge", "distance_Å": 1.57, "r²SCAN_force_eV_per_Å": 41.6, "the_projectile's_kinetic_energy_eV": 2.47, "potential_energy_eV": {"r²SCAN": 17.97, "r²SCAN+rVV10": 17.74, "PBEsol": 16.95, "RPBE": 18.6}, "the_methods'_spread": "1.65 eV, which is 7% of the impact's energy"}, "starting_structure": {"about": "36 atoms at and beneath the first contact, relaxed in r²SCAN. All places are in Cartesian Å, with x and y from the aim, and z from the host's top. The line of flight crosses x = y = 0 at z = 0.00.", "cell": [[11.313, 11.313, 0.0], [-11.313, 11.313, 0.0], [0.0, 0.0, 28.1]], "r²SCAN_gap_on_these_k-points_eV": 1.06, "atoms": ["Cl -0.05 2.75 2.03", "Cl 2.79 -0.08 2.03", "Cl -2.88 -0.08 2.03", "Cl -0.04 -2.91 2.03", "Ge -0.56 3.27 0.00", "Ge 3.30 -0.60 0.00", "Ge -3.39 0.44 0.00", "Ge 0.47 -3.43 0.00", "Ge -2.35 5.05 0.00", "Ge 5.09 -2.39 0.00", "Ge -5.18 2.23 0.00", "Ge 2.26 -5.22 0.00", "Ge -1.52 1.40 -1.25", "Ge 1.43 -1.55 -1.25", "Ge 1.30 4.23 -1.25", "Ge 4.26 1.27 -1.25", "Ge -4.35 -1.43 -1.25", "Ge -1.40 -4.38 -1.25", "Ge -4.23 4.10 -1.25", "Ge 4.13 -4.26 -1.25", "Ge -0.05 -0.08 -2.56", "Ge 2.78 2.75 -2.56", "Ge -2.88 -2.91 -2.56", "Ge -2.88 2.75 -2.80", "Ge 2.78 -2.91 -2.79", "Ge -0.05 5.58 -2.79", "Ge 1.37 1.34 -4.01", "Ge -1.46 -1.49 -4.01", "Ge -1.46 4.16 -4.17", "Ge 4.20 -1.50 -4.17", "Ge -4.29 1.33 -4.17", "Ge 1.37 -4.32 -4.17", "Ge 2.76 -0.06 -5.50", "Ge -0.06 -2.89 -5.50", "Ge -0.02 2.72 -5.51", "Ge -2.85 -0.10 -5.51"]}, "run_times": ["r²SCAN relaxation in VASP (192 atoms): 2,126 s on 32 vCPUs (Intel Xeon).", "single points of a free atom or molecule in VASP, in several spin states (r²SCAN) (1 atoms): 32 s on 16 vCPUs (AMD EPYC).", "a leg of a r²SCAN trajectory in VASP, 15 runs (193 atoms): 5,544 to 22,303 s each on 32 vCPUs (AMD EPYC, Intel Xeon).", "single points in VASP (r²SCAN, r²SCAN+rVV10, PBEsol, RPBE), 2 runs (192 to 193 atoms): 1,191 to 1,939 s each on 32 vCPUs (AMD EPYC).", "single points of a free atom or molecule in VASP, in several spin states (r²SCAN, r²SCAN+rVV10, PBEsol, RPBE) (1 atoms): 54 s on 16 vCPUs (AMD EPYC).", "r²SCAN single point in VASP, with Bader's charges by critic2 (192 atoms): 836 s on 32 vCPUs (AMD EPYC).", "single points in VASP, with no result as it ran out of memory, 2 runs: 597 to 633 s each on 32 vCPUs (AMD EPYC, Intel Xeon).", "single points in VASP (r²SCAN, HSE06), 2 runs (192 to 193 atoms): 519 to 818 s each on 60 vCPUs (Intel Xeon).", "single points of a free atom or molecule in VASP, in several spin states (r²SCAN, HSE06) (1 atoms): 52 s on 16 vCPUs (AMD EPYC)."]}